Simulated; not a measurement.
{"formula": "Y4SnN3", "space_group": "P6_3/mmc", "property": "band gap", "method": {"name": "HSE06, without phonons or spin–orbit coupling, but for the values that name the coupling", "program": "dft", "known_error": "In our tests HSE06 closed several narrow gaps, of up to 0.3 eV, and an optical one of 0.75 eV. A zero can also be false where the real crystal has a lower symmetry."}, "notes": ["The calculation keeps the crystal's symmetry, so it could miss a gap that needs orbitals or charges to order, or atoms to pair."], "structure": {"cell": {"a": 3.506, "c": 26.522}, "sites": [["Y", "4e", 0, 0, 0.1547], ["Y", "4f", "1/3", "2/3", 0.0514], ["Sn", "2c", "1/3", "2/3", 0.25], ["N", "2a", 0, 0, 0], ["N", "4f", "1/3", "2/3", 0.6086]], "relaxed_in": "r²SCAN", "starting_structure": "a calculated one from the Open Quantum Materials Database"}, "values": {"band_gap_eV": 0.0, "band_gap_with_spin_orbit_eV": 0.0}, "ground_state": {"method": "r²SCAN", "program": "dft", "energy_above_hull_meV_per_atom": 35, "band_gap_eV": 0.0, "band_gap_with_spin_orbit_eV": 0.0, "magnetic_order": "none"}, "notes_on_the_results": {"notes": ["When HSE06 is made self-consistent with spin–orbit coupling, there is still no gap."]}, "run_times": {"this_property": ["HSE06 single point with band energies (16 atoms, 64 k-points, bands at 5 k-points): 38 s on 16 vCPUs (AMD EPYC).", "r²SCAN+SOC single point with band energies (16 atoms, 200 k-points, with a search for the band edges over many further k-points): 20 s on 16 vCPUs (AMD EPYC).", "HSE06+SOC single point with band energies (16 atoms, 64 k-points, bands at 3 k-points): 2.6 min on 32 vCPUs (AMD EPYC).", "Together these used 98 vCPU-minutes."]}}